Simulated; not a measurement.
{"material": "amorphous Sb₃₀Si₁₀Se₆₀", "family": "selector and phase-change alloys", "design": {"base": "Se", "second": "Si", "second_percent": 10, "third": "Sb", "third_percent": 30, "fourth": null, "fourth_percent": 0}, "nominal_atomic_percent": {"Sb": 30.0, "Se": 60.0, "Si": 10.0}, "method": "One cell of this glass, which learned potentials quenched from the melt and DFT then relaxed. One cell's values scatter about the glass's. The melts were cooled under a load, which was chosen to bring six trial glasses near their measured densities. So fast a quench leaves more disorder than a real glass has, and the composition may really crystallise or unmix. VASP then calculated the cells in r²SCAN+rVV10 at one k-point, without spin. A cell counts as relaxed if no force is over 0.15 eV/Å. A learned potential proposes how the ions follow a strain or a field, and directions in which it slides are pinned. That can leave one cell's modulus a fifth too high. The moduli are Voigt's averages, an upper bound. Neighbours are counted within 0.4 Å of the sum of their covalent radii but not across four-membered rings, and their means are over the atoms. The mean bond length averages each kind of bond's median. The formation energy is from the elements' crystals and molecules, whose runs had their own cutoff and k-meshes, with no correction. The electrons' responses are plain r²SCAN's. The spectrum is of independent electrons on a finer mesh, with the empty bands raised by HSE06's shift. Tauc's line is fitted where α is 100,000 to 400,000 per cm. The index is at 1550 nm, from that spectrum alone. The index leaves out the defects' absorption, below the Tauc gap or under 0.25 eV in r²SCAN. A nearly gapless cell's index can be a fifth from the others'.", "check_against_measurements": {"summary": "Against measurements on chalcogenide films and glasses, this method's mean error, and its root-mean-square error in a change, were: density 3% low and 4% (32 cases, and 1 with no value); Young's modulus 14% low and 20% (32 cases); index 7% high and 11% (18 cases); dielectric constant κ 4% high and 24% (8 cases, and 2 with no value); Tauc gap 22% low and 29% (27 cases). Over amorphous materials of all sorts, they were 1% high and 2% for 50 bond lengths, and 1% high and 13% for 53 coordination numbers. Between like materials the Tauc gap did no better than predicting no change. There were too few cases to judge dielectric constant κ. No formation energy or thermal conductivity was compared.", "properties": {"density": {"bar": "met", "least_change_taken_as_resolved": "10%"}, "Young's modulus": {"bar": "missed, with an error in a change of 20%, against a bar of 13% and 44% for predicting no change", "least_change_taken_as_resolved": "22%"}, "refractive index": {"bar": "missed, with an error in a change of 11%, against a bar of 3.5% and 22% for predicting no change", "least_change_taken_as_resolved": "13%"}, "mean bond length": {"bar": "missed, with an error in a change of 2.7% among films, against a bar of 2% and 22% for predicting no change", "least_change_taken_as_resolved": "4%"}, "mean coordination number": {"bar": "missed, with an error in a change of 13% (15% among films), against a bar of 10% and 69% for predicting no change", "least_change_taken_as_resolved": "17%"}}, "failed": {"Tauc gap, between like materials": "an error in a change of 29%, against a bar of 9% and 24% for predicting no change"}}, "atoms_in_the_cell": {"Sb": 30, "Se": 60, "Si": 10}, "density_g_per_cm3": 4.648, "youngs_modulus_gpa": 17.461, "mean_coordination": 2.56, "mean_bond_length_angstrom": 2.535, "formation_energy_ev_per_atom": -0.254, "static_dielectric_constant": 15.016, "refractive_index": 2.884, "tauc_gap_ev": 1.647, "bulk_modulus_gpa": 14.046, "shear_modulus_gpa": 6.753, "electronic_dielectric_constant": 7.993, "hse06_gap_between_levels_at_gamma_ev": 1.612, "failures": [], "structure_from_the_learned_potential": {"cubic_cell_side_angstrom": 14.498, "positions_angstrom": {"Sb": [[3.905, 6.472, 8.274], [1.722, 4.833, 5.451], [0.875, 11.78, 9.081], [4.506, 2.215, 3.71], [9.081, 4.469, 8.176], [3.077, 6.405, 3.416], [10.078, 7.05, 0.575], [5.437, 4.802, 1.192], [10.26, 7.619, 9.838], [7.568, 10.119, 2.758], [5.347, 12.478, 0.825], [0.476, 2.074, 12.074], [11.575, 7.105, 5.499], [10.23, 3.573, 4.364], [11.657, 10.114, 2.425], [8.343, 12.495, 12.841], [1.333, 6.027, 11.037], [4.159, 12.314, 7.513], [13.022, 3.665, 6.82], [8.965, 2.438, 12.468], [8.786, 11.509, 6.554], [14.003, 3.851, 1.467], [3.6, 2.662, 9.907], [13.482, 14.316, 0.944], [7.991, 12.698, 9.872], [8.052, 6.131, 13.123], [6.362, 7.863, 5.475], [0.147, 12.354, 6.307], [9.793, 0.928, 1.175], [1.947, 1.009, 7.188]], "Se": [[12.231, 7.716, 2.712], [9.358, 13.012, 2.13], [12.794, 4.843, 4.476], [1.065, 2.8, 9.325], [3.126, 13.823, 0.677], [3.863, 4.299, 6.806], [1.898, 2.639, 4.06], [0.491, 13.938, 12.02], [9.703, 10.068, 10.893], [2.682, 13.799, 9.189], [9.443, 1.353, 10.111], [3.041, 2.155, 12.397], [9.617, 9.677, 0.734], [0.695, 1.74, 0.421], [0.953, 8.511, 12.057], [5.762, 13.419, 3.315], [7.018, 10.277, 13.204], [3.493, 11.282, 12.253], [12.622, 11.314, 12.858], [0.98, 7.894, 2.904], [11.545, 12.02, 6.901], [7.906, 6.658, 9.191], [8.094, 1.773, 3.124], [11.872, 4.135, 14.477], [13.259, 5.425, 11.065], [7.024, 7.594, 2.936], [3.789, 8.064, 5.29], [5.682, 4.582, 3.787], [11.941, 7.736, 13.394], [13.063, 9.535, 9.481], [13.495, 8.939, 5.965], [3.175, 10.905, 3.071], [6.038, 14.408, 9.557], [0.763, 10.783, 0.531], [9.911, 4.818, 11.857], [2.748, 10.231, 8.081], [8.842, 5.338, 5.681], [8.436, 13.975, 5.793], [6.912, 3.015, 7.826], [6.543, 14.181, 13.73], [4.361, 5.081, 10.443], [10.843, 2.186, 6.439], [4.761, 8.094, 11.486], [1.333, 6.817, 8.555], [10.075, 8.729, 7.458], [12.111, 5.848, 7.884], [6.566, 2.915, 11.628], [14.003, 0.309, 6.973], [11.685, 0.647, 13.136], [0.389, 13.529, 3.092], [3.698, 8.389, 0.3], [7.91, 4.271, 0.508], [9.671, 10.088, 4.353], [0.603, 5.581, 14.311], [4.456, 2.403, 1.13], [2.622, 13.261, 5.591], [12.004, 1.293, 2.548], [6.293, 10.714, 9.53], [11.875, 13.109, 9.982], [6.324, 10.488, 5.349]], "Si": [[7.908, 14.028, 3.583], [3.046, 9.053, 12.69], [2.144, 9.375, 1.68], [12.072, 9.903, 7.411], [13.043, 5.732, 13.309], [1.86, 12.337, 1.854], [5.439, 10.274, 11.58], [7.238, 1.823, 9.73], [11.78, 10.967, 10.771], [12.751, 13.481, 12.069]]}}, "structure_relaxed_by_dft": {"cubic_cell_side_angstrom": 14.578, "positions_angstrom": {"Sb": [[3.844, 6.51, 8.333], [1.805, 4.921, 5.363], [0.81, 11.95, 9.282], [4.709, 2.384, 3.725], [9.122, 4.521, 8.28], [3.085, 6.718, 3.429], [10.116, 6.789, 0.093], [5.36, 4.746, 0.944], [10.433, 7.769, 9.815], [8.321, 10.439, 3.384], [5.321, 12.523, 0.677], [0.472, 2.157, 12.357], [11.66, 7.113, 5.493], [10.318, 3.794, 4.495], [11.918, 9.231, 1.995], [8.363, 12.625, 12.834], [1.329, 5.772, 10.979], [4.145, 12.434, 7.817], [12.88, 3.561, 7.231], [8.936, 2.25, 12.529], [8.127, 11.434, 6.163], [14.098, 4.001, 1.54], [3.545, 2.637, 10.082], [13.624, 14.492, 1.044], [8.011, 12.847, 9.88], [8.008, 5.992, 12.718], [5.942, 8.435, 5.944], [0.004, 12.37, 6.467], [9.993, 1.188, 1.266], [1.98, 0.933, 7.082]], "Se": [[12.034, 6.738, 2.682], [9.383, 13.283, 1.875], [12.966, 4.668, 4.854], [1.035, 3.053, 9.642], [3.121, 13.918, 0.656], [3.942, 4.426, 6.732], [2.069, 2.739, 3.986], [0.446, 14.076, 12.332], [9.807, 10.197, 10.852], [2.386, 14.1, 9.325], [9.381, 1.217, 10.14], [3.061, 2.174, 12.592], [9.619, 9.281, 0.724], [0.779, 1.838, 0.62], [1.072, 8.407, 12.06], [5.794, 13.576, 3.115], [7.158, 10.36, 13.211], [3.555, 11.284, 12.313], [12.667, 11.38, 12.901], [0.867, 7.998, 2.775], [11.95, 12.037, 6.926], [8.044, 6.771, 9.376], [8.218, 1.881, 3.191], [12.095, 4.045, 14.46], [13.282, 5.382, 11.101], [6.946, 8.222, 3.564], [3.368, 8.21, 5.561], [5.692, 4.815, 3.549], [12.305, 7.742, 13.563], [13.239, 9.579, 9.561], [13.719, 8.788, 6.037], [3.157, 10.962, 3.024], [5.962, 14.496, 9.728], [0.83, 10.898, 0.378], [10.001, 4.552, 11.842], [2.641, 10.366, 8.256], [8.825, 5.49, 5.816], [8.423, 13.937, 5.634], [6.892, 3.054, 7.885], [6.413, 14.198, 13.582], [4.335, 5.102, 10.505], [10.683, 2.245, 6.544], [4.889, 8.127, 11.564], [1.256, 6.732, 8.553], [10.231, 8.875, 7.444], [11.957, 5.811, 8.058], [6.575, 2.963, 11.662], [14.074, 0.338, 6.77], [11.633, 0.596, 13.248], [0.423, 13.551, 3.121], [3.73, 8.442, 0.296], [7.882, 4.465, 0.363], [10.718, 9.975, 4.214], [0.757, 5.516, 14.352], [4.688, 2.262, 1.134], [2.895, 13.489, 5.698], [12.173, 1.339, 2.715], [6.366, 10.791, 9.569], [12.049, 13.229, 10.029], [5.556, 11.029, 5.718]], "Si": [[7.94, 14.188, 3.42], [3.1, 9.029, 12.724], [2.122, 9.464, 1.588], [12.307, 9.883, 7.435], [13.281, 5.686, 13.35], [1.869, 12.403, 1.807], [5.524, 10.325, 11.623], [7.19, 1.834, 9.76], [11.897, 11.057, 10.779], [12.799, 13.569, 12.187]]}}, "run_times": ["melt and quench on a learned NEP in LAMMPS, and an anneal on PET-MAD-S 1.6, 6 runs (100 atoms): 1,024 to 1,737 s each on 4 vCPUs (AMD EPYC).", "r²SCAN+rVV10 relaxation in VASP, 6 runs (100 atoms): 1,079 to 2,286 s each on 16 vCPUs (AMD EPYC, Intel Xeon).", "r²SCAN response to a field in VASP, 4 runs (100 atoms): 1,069 to 3,049 s each on 16 vCPUs (AMD EPYC, Intel Xeon).", "r²SCAN+rVV10 force constants in VASP, with no result: 327 s on 16 vCPUs (AMD EPYC).", "r²SCAN+rVV10 elastic constants in VASP, 6 runs (100 atoms): 741 to 1,236 s each on 16 vCPUs (AMD EPYC, Intel Xeon).", "HSE06 levels in VASP, 4 runs (100 atoms): 178 to 318 s each on 16 vCPUs (AMD EPYC, Intel Xeon).", "r²SCAN optical spectrum in VASP, 4 runs (100 atoms): 430 to 716 s each on 16 vCPUs (AMD EPYC).", "r²SCAN+rVV10 force constants in VASP, 3 runs (100 atoms): 452 to 773 s each on 16 vCPUs (AMD EPYC, Intel Xeon)."]}